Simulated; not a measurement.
{"formula": "Cu3Au8Ga2", "space_group": "P2/m", "property": "Bader charges", "method": {"name": "r²SCAN, with Bader's analysis of the density", "program": "our DFT code", "known_error": "In our tests on over 100 crystals, our DFT code's and VASP's mean charges of an element differed by 0.01 e in the median, and by about 0.3 e at most, in perchlorates, where our DFT code's match a calculation with all the electrons."}, "notes": ["Sites are numbered by element in the order of the structure's list, and are given only where an element's atoms differ by 0.05 e or more.", "A Bader charge is not an oxidation state: in a salt it's usually smaller, and in an alloy it also counts how the atoms share the space.", "Our own script averages the atoms' charges, and gives any maximum of the density on a bond between two like atoms of a non-metal or metalloid to those atoms.", "Electrons between the atoms, as in an electride, count as an atom's unless the density has a maximum there.", "The values leave out spin–orbit coupling."], "values": {"mean_charges_e": {"Cu": 0.35, "Au": -0.33, "Ga": 0.79}, "charges_of_unlike_sites_e": {"Au1": -0.33, "Au2": -0.33, "Au3": -0.39, "Au4": -0.27}, "mean_basin_volumes_Å3": {"Cu": 11.1, "Au": 20.8, "Ga": 12.4}}, "structure": {"cell": {"a": 8.037, "b": 3.978, "c": 8.062, "beta": 119.35}, "sites": [["Cu", "1a", 0, 0, 0], ["Cu", "2n", 0.2366, 0.5, 0.2362], ["Au", "2m", 0.1246, 0, 0.3777], ["Au", "2m", 0.3785, 0, 0.1241], ["Au", "2n", 0.1331, 0.5, 0.8675], ["Au", "2n", 0.387, 0.5, 0.6124], ["Ga", "2m", 0.2557, 0, 0.7423]], "relaxed_in": "r²SCAN", "starting_structure": "a calculated one from the Alexandria database"}, "ground_state": {"method": "r²SCAN", "program": "our DFT code", "energy_above_hull_meV_per_atom": 61, "magnetic_order": "none"}, "notes_on_the_results": {"notes": ["The remaining notes are on the crystal's structure and ground state.", "The crystal's structure is within 0.1 Å of space group Cmmm."]}, "run_times": {"this_property": ["Our DFT code, r²SCAN single point with Bader charges (13 atoms, 384 k-points): 13 s on 16 vCPUs (AMD EPYC)."]}}